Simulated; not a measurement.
{"material": "amorphous Dy₀.₆Al₀.₄O₁.₅ on monolayer WS₂", "family": "amorphous insulators on monolayer channels", "design": {"channel": "WS2", "host": "Dy", "guest": "Al", "share": 0.4, "nitrogen": 0}, "what": "one periodic stack of amorphous Dy₀.₆Al₀.₄O₁.₅ and monolayer WS₂, with two interfaces", "formula": "Al19Dy29W12H8O76S24", "method": "A stack is periodic, with one perfect trigonal prismatic sheet of 12 formula units between the two faces of a film of the insulator. The film was melted and quenched alone by the learned potential PET-MAD, with every mass set to 25 u, and four hydrogens on each face, which extra anions balance (two H₂O in an oxide). Restraints kept it within 21 Å, the anions apart, and each hydrogen on an anion near its face. That potential, with D3's dispersion, laid the sheet on the film and set the stack's height. Then r²SCAN+rVV10 relaxed its atoms for up to about eight steps at Γ, and r²SCAN at one other k-point lined up the sheet and the film's middle by the potentials at their atoms. The insulator's edges are medians over 6 cells of the glass alone, which PET-MAD quenched and r²SCAN relaxed. They are from PBE0 with 1/ε∞ of exact exchange, in one snapshot of PET-MAD's zero-point and 300 K vibrations. The sheet is cut from the 2H crystal, as r²SCAN+rVV10 relaxes that. Its edges are the free sheet's in HSE06, each moved as spin–orbit coupling moves r²SCAN's. The code is our DFT code, but for the crystal, the spin–orbit shifts and the glass's ε∞, which are VASP's.", "check_against_measurements": {"summary": "This method failed its check, against 20 barriers for holes by photoemission on MoS₂ and WS₂ of one or more layers. A change of insulator was 1.31 eV off (root mean square), where 0.5 was allowed and predicting no change gives 1.28. The values were 1.0 eV off, and the worst, one each of TiO₂ and ZnO, 2.5 eV. Three changes of channel on silica were 0.95 eV off, against 0.57. Six conduction edges by internal photoemission were from 0.4 eV too low to 1.4 eV too high. These figures are from before hydrogen was tethered to the anions in the melt. The channel's gap, which the barrier for electrons subtracts, is unchecked, as are the density, the permittivity and the bonds.", "properties": {}}, "known_limit": "Where our DFT code holds a lanthanide's 4f shell in the core, it uses pslibrary's PAW files with an added f projector. That projector was set by agreement with VASP, so a repeat in VASP isn't wholly independent.", "caveats": ["The barriers rest on the dipoles of the film's faces, which the potential and the assumed amount of hydrogen set, and the standard errors leave that out. The potential feels no long-range field, and nothing keeps a film unpolarised. So a stack's barriers are for the film's middle, between faces whose own can differ by 2 eV. An insulator that is grown on a sheet may meet it quite differently, and its screening of the sheet's gap isn't included.", "A stack has a gap if r²SCAN gives it over 0.3 eV at its one k-point. The others are averaged in, and the mean is unsound if they are the majority.", "The learned potential treated Dy as Y. DFT has Dy with its 4f shell in the core, so the edges leave out any 4f levels.", "By our own rule, a cell is partly crystallised if its cations' strongest Bragg peak is over half a perfect crystal's. Glassy ones have 0.15 to 0.4 of it, and some lie between.", "The hybrid's gaps of these glasses can miss those of real films by about 2 eV either way. Silica's is 9.9 eV against a measured 8.9 (Afanas'ev and Stesmans, 2000).", "The quick quench leaves defects in some films, such as molecules of water, or silicon with under four anions."], "this_stack": {"electron_barrier_ev": 3.063, "hole_barrier_ev": 1.111, "r2scan_gap_at_one_k_point_ev": 1.68}, "mean_of_all_stacks": {"electron_barrier_ev": 2.93, "hole_barrier_ev": 1.237, "percent_with_a_gap": 100.0}, "partly_crystallised": false, "strongest_bragg_peak_of_the_cations": 0.195, "closest_pair_across_without_hydrogen": {"atoms": "S–O", "angstrom": 2.85}, "hydrogens_on_no_anion": 0, "oxygens_with_two_or_more_hydrogens": 0, "quench_ps": 15.0, "structure_from_learned_potential": {"lattice_angstrom": [[10.97, 0.0, 0.0], [-5.485, 9.5, 0.0], [0.0, 0.0, 24.97]], "sites_fractional": [["W", 0.1775, 0.6618, 0.0643], ["S", 0.8431, 0.3279, 0.0018], ["S", 0.8436, 0.3264, 0.1262], ["W", 0.3441, 0.9948, 0.0636], ["S", 0.0112, 0.6611, 0.0014], ["S", 0.0103, 0.6618, 0.127], ["W", 0.1769, 0.16, 0.0615], ["S", 0.8453, 0.8284, 0.0016], ["S", 0.8444, 0.8287, 0.1257], ["W", 0.3442, 0.4963, 0.063], ["S", 0.0096, 0.1619, 0.9998], ["S", 0.0133, 0.1627, 0.1244], ["W", 0.5107, 0.8289, 0.0641], ["S", 0.1771, 0.4964, 0.0007], ["S", 0.1777, 0.4941, 0.1263], ["W", 0.5126, 0.3277, 0.0627], ["S", 0.1776, 0.9927, 0.0002], ["S", 0.1775, 0.9967, 0.1256], ["W", 0.6776, 0.6618, 0.064], ["S", 0.3462, 0.3299, 0.9996], ["S", 0.3441, 0.327, 0.1223], ["W", 0.8444, 0.9953, 0.063], ["S", 0.5122, 0.664, 0.0019], ["S", 0.5104, 0.6609, 0.1265], ["W", 0.6766, 0.1603, 0.0635], ["S", 0.3439, 0.8278, 0.0014], ["S", 0.3447, 0.8293, 0.1269], ["W", 0.8447, 0.4953, 0.0641], ["S", 0.5111, 0.1603, 0.0004], ["S", 0.5111, 0.1623, 0.1259], ["W", 0.0116, 0.8279, 0.0637], ["S", 0.6789, 0.4963, 0.0012], ["S", 0.6767, 0.4947, 0.1263], ["W", 0.0114, 0.3287, 0.0632], ["S", 0.6771, 0.9943, 0.0006], ["S", 0.679, 0.9955, 0.1256], ["Dy", 0.3619, 0.8539, 0.4224], ["O", 0.7872, 0.5516, 0.8674], ["O", 0.7453, 0.7702, 0.3992], ["Dy", 0.5526, 0.6054, 0.4388], ["O", 0.1343, 0.7774, 0.4106], ["O", 0.8474, 0.9977, 0.2249], ["O", 0.5544, 0.2845, 0.8558], ["O", 0.0495, 0.9842, 0.3994], ["Dy", 0.9583, 0.012, 0.7585], ["Al", 0.3927, 0.4734, 0.6335], ["O", 0.3573, 0.914, 0.6506], ["Al", 0.9226, 0.9503, 0.5569], ["O", 0.3544, 0.4305, 0.4775], ["O", 0.3078, 0.723, 0.8466], ["O", 0.0991, 0.6793, 0.3106], ["Dy", 0.8515, 0.587, 0.2837], ["O", 0.5746, 0.9804, 0.8473], ["Dy", 0.5692, 0.4719, 0.8874], ["O", 0.5761, 0.7504, 0.5055], ["Dy", 0.8112, 0.394, 0.824], ["O", 0.0685, 0.8238, 0.6573], ["Al", 0.5319, 0.0119, 0.6272], ["Dy", 0.0611, 0.3473, 0.715], ["Dy", 0.6795, 0.5946, 0.572], ["O", 0.2273, 0.7811, 0.7428], ["O", 0.096, 0.7778, 0.5227], ["O", 0.5062, 0.9113, 0.5684], ["Dy", 0.1725, 0.4952, 0.8424], ["O", 0.9171, 0.4221, 0.26], ["Dy", 0.2843, 0.2804, 0.405], ["Al", 0.8924, 0.7882, 0.6524], ["Dy", 0.6732, 0.0373, 0.7629], ["Al", 0.0328, 0.6136, 0.3773], ["O", 0.9646, 0.3769, 0.883], ["Dy", 0.6716, 0.397, 0.694], ["O", 0.0749, 0.4836, 0.551], ["O", 0.8668, 0.5993, 0.3715], ["O", 0.6527, 0.2304, 0.7633], ["Dy", 0.8714, 0.3411, 0.5919], ["O", 0.3851, 0.1531, 0.422], ["O", 0.253, 0.1559, 0.3202], ["Al", 0.4089, 0.4408, 0.7603], ["O", 0.4177, 0.529, 0.6993], ["Dy", 0.8214, 0.1949, 0.2719], ["O", 0.372, 0.0239, 0.7888], ["O", 0.9028, 0.9392, 0.4891], ["O", 0.2378, 0.3972, 0.7818], ["O", 0.871, 0.4197, 0.6722], ["O", 0.8959, 0.1698, 0.7609], ["O", 0.5454, 0.5589, 0.8057], ["O", 0.8747, 0.7869, 0.5819], ["Al", 0.4947, 0.1635, 0.4745], ["Dy", 0.1541, 0.927, 0.3349], ["Al", 0.4659, 0.2319, 0.5986], ["Al", 0.17, 0.1679, 0.6363], ["O", 0.5234, 0.0208, 0.4662], ["Dy", 0.5044, 0.5035, 0.2957], ["O", 0.741, 0.2196, 0.3506], ["O", 0.8018, 0.5308, 0.7597], ["O", 0.5914, 0.0586, 0.2423], ["O", 0.7224, 0.5916, 0.483], ["Al", 0.1025, 0.6249, 0.509], ["O", 0.3663, 0.6574, 0.2616], ["O", 0.5099, 0.7964, 0.383], ["O", 0.0732, 0.2343, 0.4499], ["O", 0.9441, 0.2111, 0.642], ["O", 0.7477, 0.8759, 0.7939], ["Dy", 0.6926, 0.9967, 0.5056], ["Al", 0.2015, 0.2648, 0.2896], ["Dy", 0.0144, 0.6198, 0.7169], ["O", 0.0216, 0.478, 0.7809], ["O", 0.3259, 0.362, 0.238], ["O", 0.6614, 0.3081, 0.4499], ["Al", 0.7684, 0.4585, 0.488], ["Al", 0.435, 0.7347, 0.5437], ["Dy", 0.5335, 0.7513, 0.8404], ["O", 0.0927, 0.0599, 0.5793], ["O", 0.6927, 0.6809, 0.2641], ["O", 0.3796, 0.5254, 0.8895], ["O", 0.4515, 0.3047, 0.7493], ["Dy", 0.4899, 0.8748, 0.2961], ["Al", 0.6989, 0.8909, 0.3789], ["Dy", 0.5627, 0.2576, 0.3571], ["O", 0.8645, 0.922, 0.6786], ["Dy", 0.2322, 0.978, 0.7152], ["O", 0.964, 0.8462, 0.2854], ["O", 0.7938, 0.9852, 0.5795], ["O", 0.1347, 0.1425, 0.7049], ["O", 0.291, 0.6929, 0.4976], ["O", 0.2746, 0.412, 0.3341], ["O", 0.7206, 0.9325, 0.3108], ["Al", 0.8147, 0.8609, 0.2714], ["O", 0.6484, 0.9956, 0.6717], ["O", 0.8021, 0.0451, 0.4178], ["O", 0.7564, 0.616, 0.6604], ["O", 0.5945, 0.1967, 0.6258], ["O", 0.5066, 0.4342, 0.3802], ["O", 0.4133, 0.1481, 0.5371], ["Dy", 0.8735, 0.2892, 0.4234], ["Al", 0.8147, 0.0337, 0.6463], ["O", 0.3826, 0.9559, 0.3411], ["O", 0.0513, 0.4643, 0.3788], ["Dy", 0.2091, 0.9259, 0.5829], ["O", 0.6269, 0.4, 0.2894], ["Dy", 0.7965, 0.6958, 0.8052], ["Al", 0.4952, 0.2055, 0.7939], ["O", 0.1599, 0.5554, 0.678], ["O", 0.0407, 0.2531, 0.2789], ["Al", 0.3471, 0.8492, 0.7965], ["O", 0.3115, 0.129, 0.638], ["O", 0.4245, 0.6251, 0.5981], ["O", 0.4772, 0.822, 0.7622], ["O", 0.9461, 0.531, 0.466], ["O", 0.8323, 0.2233, 0.5119], ["O", 0.6825, 0.72, 0.8913], ["O", 0.5076, 0.406, 0.6159], ["O", 0.0077, 0.8439, 0.7665], ["Dy", 0.1287, 0.4921, 0.2948], ["Dy", 0.1719, 0.3611, 0.5253], ["Dy", 0.9246, 0.7627, 0.4409], ["O", 0.7476, 0.4388, 0.5576], ["Dy", 0.3635, 0.7189, 0.6868], ["O", 0.2315, 0.3373, 0.6108], ["Al", 0.9658, 0.0554, 0.4353], ["H", 0.5463, 0.0963, 0.2202], ["H", 0.3344, 0.323, 0.2046], ["H", 0.3771, 0.6449, 0.2239], ["H", 0.9297, 0.0311, 0.2031], ["H", 0.5665, 0.0309, 0.8772], ["H", 0.3679, 0.5482, 0.9258], ["H", 0.7511, 0.7735, 0.9184], ["H", 0.9416, 0.3548, 0.9202]]}, "structure_after_r2scan": {"lattice_angstrom": [[10.97, 0.0, 0.0], [-5.485, 9.5, 0.0], [0.0, 0.0, 24.97]], "sites_fractional": [["W", 0.1748, 0.6109, 0.0652], ["S", 0.8408, 0.2766, 0.0029], ["S", 0.8414, 0.2763, 0.128], ["W", 0.3416, 0.9443, 0.0637], ["S", 0.0086, 0.6104, 0.002], ["S", 0.008, 0.6114, 0.1281], ["W", 0.1755, 0.1101, 0.0623], ["S", 0.842, 0.7771, 0.0023], ["S", 0.8431, 0.7792, 0.1279], ["W", 0.341, 0.4437, 0.0653], ["S", 0.0071, 0.1111, 0.0007], ["S", 0.0118, 0.1112, 0.1256], ["W", 0.5088, 0.7779, 0.0651], ["S", 0.1749, 0.4448, 0.0024], ["S", 0.1747, 0.4439, 0.1284], ["W", 0.5094, 0.2776, 0.0633], ["S", 0.1745, 0.942, 0.0003], ["S", 0.1758, 0.9457, 0.1266], ["W", 0.6759, 0.6113, 0.0656], ["S", 0.3435, 0.2803, 0.0003], ["S", 0.3412, 0.2738, 0.1253], ["W", 0.8416, 0.9443, 0.0644], ["S", 0.5082, 0.6096, 0.0038], ["S", 0.5081, 0.6105, 0.1285], ["W", 0.6744, 0.1091, 0.0649], ["S", 0.3418, 0.7762, 0.0017], ["S", 0.3419, 0.7795, 0.1276], ["W", 0.8421, 0.4445, 0.0651], ["S", 0.5095, 0.1102, 0.0008], ["S", 0.5074, 0.1111, 0.1265], ["W", 0.0089, 0.7775, 0.0645], ["S", 0.6764, 0.4463, 0.0014], ["S", 0.6742, 0.4429, 0.1277], ["W", 0.0089, 0.2776, 0.0648], ["S", 0.6744, 0.9433, 0.0016], ["S", 0.6757, 0.9437, 0.1279], ["Dy", 0.3721, 0.8694, 0.4213], ["O", 0.7698, 0.5736, 0.8632], ["O", 0.7381, 0.77, 0.4014], ["Dy", 0.5575, 0.6097, 0.4478], ["O", 0.1403, 0.7879, 0.4129], ["O", 0.8628, 0.0144, 0.2242], ["O", 0.5442, 0.2965, 0.8557], ["O", 0.0432, 0.9798, 0.4012], ["Dy", 0.9573, 0.0228, 0.7622], ["Al", 0.3946, 0.5003, 0.6271], ["O", 0.3569, 0.9316, 0.6477], ["Al", 0.9137, 0.9634, 0.5589], ["O", 0.3431, 0.4389, 0.4752], ["O", 0.2993, 0.7391, 0.8439], ["O", 0.1035, 0.6938, 0.3126], ["Dy", 0.86, 0.6047, 0.2856], ["O", 0.5917, 0.0003, 0.8506], ["Dy", 0.5522, 0.4853, 0.8846], ["O", 0.5589, 0.7778, 0.4979], ["Dy", 0.7975, 0.4039, 0.8266], ["O", 0.0791, 0.8527, 0.6503], ["Al", 0.5328, 0.0377, 0.6263], ["Dy", 0.0518, 0.3606, 0.7179], ["Dy", 0.7261, 0.6001, 0.5809], ["O", 0.2107, 0.79, 0.7379], ["O", 0.0559, 0.7744, 0.5254], ["O", 0.5207, 0.9471, 0.5675], ["Dy", 0.1633, 0.5107, 0.8409], ["O", 0.9238, 0.4405, 0.2588], ["Dy", 0.2875, 0.2962, 0.4013], ["Al", 0.9027, 0.8123, 0.6668], ["Dy", 0.6678, 0.0449, 0.7629], ["Al", 0.0381, 0.6235, 0.3796], ["O", 0.9595, 0.3987, 0.8848], ["Dy", 0.6699, 0.3826, 0.6943], ["O", 0.0985, 0.5057, 0.5463], ["O", 0.8699, 0.6065, 0.3727], ["O", 0.642, 0.2338, 0.766], ["Dy", 0.9142, 0.363, 0.5925], ["O", 0.3937, 0.1733, 0.419], ["O", 0.2416, 0.165, 0.32], ["Al", 0.3956, 0.4466, 0.7559], ["O", 0.408, 0.5379, 0.6956], ["Dy", 0.8334, 0.2158, 0.2728], ["O", 0.359, 0.031, 0.7884], ["O", 0.8938, 0.9435, 0.4908], ["O", 0.2286, 0.4102, 0.7806], ["O", 0.8667, 0.3953, 0.6766], ["O", 0.8914, 0.1746, 0.7609], ["O", 0.5285, 0.5658, 0.8031], ["O", 0.8593, 0.8148, 0.5962], ["Al", 0.4957, 0.179, 0.4737], ["Dy", 0.1584, 0.9379, 0.3368], ["Al", 0.4502, 0.2525, 0.597], ["Al", 0.1454, 0.1863, 0.6353], ["O", 0.5309, 0.042, 0.4642], ["Dy", 0.5163, 0.5285, 0.3], ["O", 0.758, 0.242, 0.3507], ["O", 0.7889, 0.5216, 0.7601], ["O", 0.6087, 0.0809, 0.2414], ["O", 0.7289, 0.5954, 0.4896], ["Al", 0.104, 0.6463, 0.5089], ["O", 0.3725, 0.6761, 0.2595], ["O", 0.5098, 0.8103, 0.3779], ["O", 0.0725, 0.2374, 0.441], ["O", 0.9782, 0.2145, 0.643], ["O", 0.7403, 0.8821, 0.7979], ["Dy", 0.6978, 0.0177, 0.5045], ["Al", 0.2144, 0.2856, 0.2856], ["Dy", 0.9974, 0.6241, 0.7128], ["O", 0.0116, 0.4898, 0.781], ["O", 0.3553, 0.3763, 0.2375], ["O", 0.6694, 0.3207, 0.4525], ["Al", 0.7849, 0.4677, 0.4893], ["Al", 0.4345, 0.7687, 0.5443], ["Dy", 0.5241, 0.7677, 0.8402], ["O", 0.0887, 0.0833, 0.5732], ["O", 0.7021, 0.6968, 0.262], ["O", 0.3641, 0.5355, 0.888], ["O", 0.4421, 0.3113, 0.7482], ["Dy", 0.4984, 0.8927, 0.2955], ["Al", 0.6969, 0.8934, 0.3791], ["Dy", 0.5849, 0.2882, 0.3614], ["O", 0.8443, 0.9337, 0.6862], ["Dy", 0.2377, 0.0011, 0.7064], ["O", 0.9701, 0.8577, 0.2856], ["O", 0.7946, 0.0138, 0.5806], ["O", 0.1295, 0.1414, 0.7059], ["O", 0.2913, 0.75, 0.5035], ["O", 0.282, 0.4303, 0.3305], ["O", 0.7291, 0.9435, 0.3113], ["Al", 0.8226, 0.8756, 0.2716], ["O", 0.6581, 0.0386, 0.6715], ["O", 0.8003, 0.0502, 0.4171], ["O", 0.7973, 0.6206, 0.6658], ["O", 0.575, 0.216, 0.627], ["O", 0.5127, 0.4529, 0.3826], ["O", 0.4108, 0.1693, 0.5347], ["Dy", 0.8945, 0.302, 0.4219], ["Al", 0.8153, 0.0504, 0.6483], ["O", 0.385, 0.9682, 0.3393], ["O", 0.0626, 0.4772, 0.3764], ["Dy", 0.2028, 0.9465, 0.577], ["O", 0.6331, 0.4191, 0.2912], ["Dy", 0.7651, 0.6877, 0.7928], ["Al", 0.483, 0.2127, 0.7942], ["O", 0.1429, 0.5613, 0.6728], ["O", 0.0576, 0.2777, 0.2685], ["Al", 0.329, 0.8544, 0.7906], ["O", 0.2965, 0.1477, 0.6338], ["O", 0.4165, 0.66, 0.6002], ["O", 0.4664, 0.8337, 0.7591], ["O", 0.9575, 0.5418, 0.4622], ["O", 0.8752, 0.2454, 0.5121], ["O", 0.6457, 0.7244, 0.9014], ["O", 0.5147, 0.4363, 0.61], ["O", 0.9625, 0.8241, 0.7438], ["Dy", 0.1386, 0.5137, 0.293], ["Dy", 0.1568, 0.3485, 0.5213], ["Dy", 0.9265, 0.7697, 0.4427], ["O", 0.7914, 0.4517, 0.5591], ["Dy", 0.3482, 0.7288, 0.6819], ["O", 0.2375, 0.3571, 0.6055], ["Al", 0.9614, 0.0558, 0.435], ["H", 0.5627, 0.1339, 0.2331], ["H", 0.3929, 0.3258, 0.2188], ["H", 0.392, 0.6596, 0.2234], ["H", 0.9628, 0.0757, 0.2211], ["H", 0.5476, 0.041, 0.8716], ["H", 0.3563, 0.5607, 0.9243], ["H", 0.7452, 0.779, 0.908], ["H", 0.933, 0.3585, 0.92]]}, "definitions": "The barrier for holes is the channel's valence edge less the insulator's, and that for electrons is the insulator's conduction edge less the channel's. By our own rule, the glass's valence edge passes over one filled level for every 20 anions, which in oxides usually puts it 0.2 to 0.7 eV under the highest, and with nitrogen can put it further. Its conduction edge passes over up to as many empty levels that are spread over fewer than ten atoms.", "run_times": ["r²SCAN and HSE06 on the channel in our DFT code, 2 runs (3 to 12 atoms): 22 to 28 s each on 16 vCPUs (AMD EPYC, Intel Xeon).", "melt, quench and vibrations of the glass with PET-MAD, 6 runs (105 atoms): 849 to 992 s each on 4 vCPUs (Intel Xeon).", "r²SCAN relaxation of the glass in our DFT code, 6 runs (105 atoms): 105 to 225 s each on 16 vCPUs (AMD EPYC).", "levels of the glass in our DFT code, once with HSE06 and twice with dielectric-dependent PBE0, 6 runs (105 atoms): 198 to 584 s each on 16 vCPUs (AMD EPYC, Intel Xeon).", "melt and quench of the film with PET-MAD, 16 runs (132 atoms): 910 to 2,129 s each on 4 vCPUs (AMD EPYC, Intel Xeon).", "relaxation of the sheet on the film with PET-MAD and D3, 16 runs (168 atoms): 279 to 630 s each on 4 vCPUs (AMD EPYC, Intel Xeon).", "r²SCAN+rVV10 relaxation of the stack in our DFT code, 16 runs (168 atoms): 64 to 217 s each on 16 vCPUs (AMD EPYC, Intel Xeon)."]}